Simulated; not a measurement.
{"formula": "Sr2HoNbO6", "space_group": "P2_1/c", "property": "shifts of the vibrations at Γ with pressure", "method": {"name": "harmonic modes at Γ, from force constants by perturbation theory in r²SCAN, in cells with 2% less and more volume, with the shape and atoms relaxed", "program": "Our DFT code, with our own scripts for the modes and their slopes", "known_error": "In our tests on 14 insulators without moments, half of 62 measured slopes, all under 10 cm⁻¹ per GPa, were met within 0.4, and nine in ten within 1.1."}, "notes": ["A Grüneisen parameter is −d ln ν/d ln V, and a slope is that times the frequency over the bulk modulus, both at zero pressure and 0 K.", "In our tests, two codes' Grüneisen parameters differed by up to 0.15 for lines above 170 cm⁻¹, and mostly by up to 0.4 for those from 90 to 150, and none under 90 was compared. For a line near 90 cm⁻¹ that pressure softens fast, they were −5.9 and −4.4.", "Polar modes are taken at their transverse frequencies.", "The cell's angles change too, so the axes' changes needn't add up to the volume's.", "Our tests of these vibrations against measurement had no crystal with a partly filled 4f shell in the core.", "The remaining notes are on the crystal's structure and ground state.", "Ho is calculated as trivalent, with its 4f electrons held in the core, so their moment and levels are left out. Its PAW file is pslibrary's, regenerated with an added f projector that was set by agreement with VASP.", "The gap in r²SCAN is usually too narrow, but the 4f levels that are left out, above all Pr's and Tb's, can really lie inside a wide gap, and make the real one narrower still."], "structure": {"cell": {"a": 5.797, "b": 5.87, "c": 10.049, "beta": 125.04}, "sites": [["Sr", "4e", 0.2579, 0.0362, 0.7497], ["Ho", "2a", 0, 0, 0], ["Nb", "2d", 0.5, 0, 0.5], ["O", "4e", 0.1848, 0.0229, 0.2646], ["O", "4e", 0.2668, 0.6984, 0.0406], ["O", "4e", 0.3479, 0.2253, 0.0439]], "relaxed_in": "r²SCAN", "starting_structure": "a calculated one from the Open Quantum Materials Database"}, "values": {"highest_mode_slope_cm-1_per_GPa": 5.6, "highest_mode_gruneisen_parameter": 1.08, "least_gruneisen_parameter_of_modes_from_50_cm-1": 0.37, "modes": [{"frequency_cm-1": 86, "symmetry": "Au", "allowed_in": "infrared", "gruneisen_parameter": 1.2, "slope_cm-1_per_GPa": 0.7, "kinetic_energy_and_motion": "Ho 42%, Sr 38%"}, {"frequency_cm-1": 87, "symmetry": "Bu", "allowed_in": "infrared", "gruneisen_parameter": 2.4, "slope_cm-1_per_GPa": 1.4, "kinetic_energy_and_motion": "Sr 52%, Ho 39%"}, {"frequency_cm-1": 99, "symmetry": "Au", "allowed_in": "infrared", "gruneisen_parameter": 1.7, "slope_cm-1_per_GPa": 1.1, "kinetic_energy_and_motion": "Sr 72%"}, {"frequency_cm-1": 104, "symmetry": "Ag", "allowed_in": "Raman", "gruneisen_parameter": 2.6, "slope_cm-1_per_GPa": 1.8, "kinetic_energy_and_motion": "Sr 65%, O 35%"}, {"frequency_cm-1": 105, "symmetry": "Bu", "allowed_in": "infrared", "gruneisen_parameter": 1.2, "slope_cm-1_per_GPa": 0.8, "kinetic_energy_and_motion": "Nb 33%, Sr 29%, Ho 20%"}, {"frequency_cm-1": 111, "symmetry": "Ag", "allowed_in": "Raman", "gruneisen_parameter": 2.6, "slope_cm-1_per_GPa": 1.9, "kinetic_energy_and_motion": "Sr 75%, O 25%"}, {"frequency_cm-1": 114, "symmetry": "Au", "allowed_in": "infrared", "gruneisen_parameter": 1.1, "slope_cm-1_per_GPa": 0.8, "kinetic_energy_and_motion": "Ho 72%, Nb 18%"}, {"frequency_cm-1": 116, "symmetry": "Au", "allowed_in": "infrared", "gruneisen_parameter": 1.7, "slope_cm-1_per_GPa": 1.3, "kinetic_energy_and_motion": "Sr 49%, Ho 30%, Nb 16%"}, {"frequency_cm-1": 118, "symmetry": "Bg", "allowed_in": "Raman", "gruneisen_parameter": 2.0, "slope_cm-1_per_GPa": 1.6, "kinetic_energy_and_motion": "Sr 94%"}, {"frequency_cm-1": 122, "symmetry": "Bu", "allowed_in": "infrared", "gruneisen_parameter": 3.1, "slope_cm-1_per_GPa": 2.5, "kinetic_energy_and_motion": "Sr 51%, O 23%, Ho 20%"}, {"frequency_cm-1": 127, "symmetry": "Ag", "allowed_in": "Raman", "gruneisen_parameter": 2.9, "slope_cm-1_per_GPa": 2.4, "kinetic_energy_and_motion": "Sr 94%"}, {"frequency_cm-1": 141, "symmetry": "Bg", "allowed_in": "Raman", "gruneisen_parameter": 2.6, "slope_cm-1_per_GPa": 2.4, "kinetic_energy_and_motion": "Sr 94%"}, {"frequency_cm-1": 142, "symmetry": "Au", "allowed_in": "infrared", "gruneisen_parameter": 2.9, "slope_cm-1_per_GPa": 2.7, "kinetic_energy_and_motion": "Sr 64%, Ho 20%"}, {"frequency_cm-1": 143, "symmetry": "Bu", "allowed_in": "infrared", "gruneisen_parameter": 2.3, "slope_cm-1_per_GPa": 2.1, "kinetic_energy_and_motion": "Sr 56%, Ho 24%"}, {"frequency_cm-1": 152, "symmetry": "Bg", "allowed_in": "Raman", "gruneisen_parameter": 2.1, "slope_cm-1_per_GPa": 2.1, "kinetic_energy_and_motion": "O 90%"}, {"frequency_cm-1": 154, "symmetry": "Bg", "allowed_in": "Raman", "gruneisen_parameter": 1.4, "slope_cm-1_per_GPa": 1.4, "kinetic_energy_and_motion": "Sr 82%, O 18%"}, {"frequency_cm-1": 160, "symmetry": "Bg", "allowed_in": "Raman", "gruneisen_parameter": 1.9, "slope_cm-1_per_GPa": 2.0, "kinetic_energy_and_motion": "O 91%"}, {"frequency_cm-1": 167, "symmetry": "Au", "allowed_in": "infrared", "gruneisen_parameter": 1.5, "slope_cm-1_per_GPa": 1.6, "kinetic_energy_and_motion": "O 51%, Ho 28%"}, {"frequency_cm-1": 170, "symmetry": "Bu", "allowed_in": "infrared", "gruneisen_parameter": 1.49, "slope_cm-1_per_GPa": 1.7, "kinetic_energy_and_motion": "Ho 54%, O 36%"}, {"frequency_cm-1": 175, "symmetry": "Bu", "allowed_in": "infrared", "gruneisen_parameter": 1.92, "slope_cm-1_per_GPa": 2.2, "kinetic_energy_and_motion": "O 55%, Ho 35%"}, {"frequency_cm-1": 178, "symmetry": "Ag", "allowed_in": "Raman", "gruneisen_parameter": 2.35, "slope_cm-1_per_GPa": 2.8, "kinetic_energy_and_motion": "Sr 58%, O 42%"}, {"frequency_cm-1": 185, "symmetry": "Au", "allowed_in": "infrared", "gruneisen_parameter": 1.24, "slope_cm-1_per_GPa": 1.5, "kinetic_energy_and_motion": "O 71%, Ho 20%"}, {"frequency_cm-1": 194, "symmetry": "Au", "allowed_in": "infrared", "gruneisen_parameter": 1.65, "slope_cm-1_per_GPa": 2.1, "kinetic_energy_and_motion": "O 58%, Nb 23%, Ho 18%"}, {"frequency_cm-1": 199, "symmetry": "Bu", "allowed_in": "infrared", "gruneisen_parameter": 2.5, "slope_cm-1_per_GPa": 3.3, "kinetic_energy_and_motion": "O 48%, Nb 23%, Ho 16%"}, {"frequency_cm-1": 230, "symmetry": "Ag", "allowed_in": "Raman", "gruneisen_parameter": 0.85, "slope_cm-1_per_GPa": 1.3, "kinetic_energy_and_motion": "O 95%"}, {"frequency_cm-1": 231, "symmetry": "Au", "allowed_in": "infrared", "gruneisen_parameter": 1.01, "slope_cm-1_per_GPa": 1.6, "kinetic_energy_and_motion": "O 74%, Nb 20%"}, {"frequency_cm-1": 241, "symmetry": "Bu", "allowed_in": "infrared", "gruneisen_parameter": 1.4, "slope_cm-1_per_GPa": 2.2, "kinetic_energy_and_motion": "O 77%"}, {"frequency_cm-1": 243, "symmetry": "Au", "allowed_in": "infrared", "gruneisen_parameter": 1.91, "slope_cm-1_per_GPa": 3.1, "kinetic_energy_and_motion": "O 61%, Nb 20%"}, {"frequency_cm-1": 258, "symmetry": "Bu", "allowed_in": "infrared", "gruneisen_parameter": 0.77, "slope_cm-1_per_GPa": 1.3, "kinetic_energy_and_motion": "O 71%, Nb 21%"}, {"frequency_cm-1": 269, "symmetry": "Ag", "allowed_in": "Raman", "gruneisen_parameter": 2.41, "slope_cm-1_per_GPa": 4.3, "kinetic_energy_and_motion": "O 97%"}, {"frequency_cm-1": 275, "symmetry": "Au", "allowed_in": "infrared", "gruneisen_parameter": 1.9, "slope_cm-1_per_GPa": 3.5, "kinetic_energy_and_motion": "O 70%, Nb 23%"}, {"frequency_cm-1": 282, "symmetry": "Bg", "allowed_in": "Raman", "gruneisen_parameter": 2.02, "slope_cm-1_per_GPa": 3.8, "kinetic_energy_and_motion": "O 93%"}, {"frequency_cm-1": 304, "symmetry": "Au", "allowed_in": "infrared", "gruneisen_parameter": 1.18, "slope_cm-1_per_GPa": 2.4, "kinetic_energy_and_motion": "Nb 56%, O 34%"}, {"frequency_cm-1": 312, "symmetry": "Bu", "allowed_in": "infrared", "gruneisen_parameter": 1.44, "slope_cm-1_per_GPa": 3.0, "kinetic_energy_and_motion": "Nb 52%, O 38%"}, {"frequency_cm-1": 313, "symmetry": "Bu", "allowed_in": "infrared", "gruneisen_parameter": 1.61, "slope_cm-1_per_GPa": 3.3, "kinetic_energy_and_motion": "O 60%, Nb 33%"}, {"frequency_cm-1": 321, "symmetry": "Bu", "allowed_in": "infrared", "gruneisen_parameter": 1.65, "slope_cm-1_per_GPa": 3.5, "kinetic_energy_and_motion": "O 66%, Nb 29%"}, {"frequency_cm-1": 341, "symmetry": "Ag", "allowed_in": "Raman", "gruneisen_parameter": 0.63, "slope_cm-1_per_GPa": 1.4, "kinetic_energy_and_motion": "O 99%"}, {"frequency_cm-1": 361, "symmetry": "Bu", "allowed_in": "infrared", "gruneisen_parameter": 0.37, "slope_cm-1_per_GPa": 0.9, "kinetic_energy_and_motion": "O 58%, Nb 31%"}, {"frequency_cm-1": 370, "symmetry": "Bg", "allowed_in": "Raman", "gruneisen_parameter": 1.05, "slope_cm-1_per_GPa": 2.6, "kinetic_energy_and_motion": "O 99%"}, {"frequency_cm-1": 375, "symmetry": "Au", "allowed_in": "infrared", "gruneisen_parameter": 0.76, "slope_cm-1_per_GPa": 1.9, "kinetic_energy_and_motion": "O 61%, Nb 29%"}, {"frequency_cm-1": 402, "symmetry": "Bg", "allowed_in": "Raman", "gruneisen_parameter": 0.67, "slope_cm-1_per_GPa": 1.8, "kinetic_energy_and_motion": "O 99%"}, {"frequency_cm-1": 414, "symmetry": "Ag", "allowed_in": "Raman", "gruneisen_parameter": 0.92, "slope_cm-1_per_GPa": 2.5, "kinetic_energy_and_motion": "O 100%"}, {"frequency_cm-1": 420, "symmetry": "Ag", "allowed_in": "Raman", "gruneisen_parameter": 0.9, "slope_cm-1_per_GPa": 2.5, "kinetic_energy_and_motion": "O 100%"}, {"frequency_cm-1": 435, "symmetry": "Au", "allowed_in": "infrared", "gruneisen_parameter": 1.03, "slope_cm-1_per_GPa": 3.0, "kinetic_energy_and_motion": "O 85%"}, {"frequency_cm-1": 447, "symmetry": "Bg", "allowed_in": "Raman", "gruneisen_parameter": 0.97, "slope_cm-1_per_GPa": 2.9, "kinetic_energy_and_motion": "O 100%"}, {"frequency_cm-1": 484, "symmetry": "Bu", "allowed_in": "infrared", "gruneisen_parameter": 1.86, "slope_cm-1_per_GPa": 6.0, "kinetic_energy_and_motion": "O 97%; stretches Nb–O"}, {"frequency_cm-1": 494, "symmetry": "Au", "allowed_in": "infrared", "gruneisen_parameter": 1.73, "slope_cm-1_per_GPa": 5.6, "kinetic_energy_and_motion": "O 97%; stretches Nb–O"}, {"frequency_cm-1": 499, "symmetry": "Au", "allowed_in": "infrared", "gruneisen_parameter": 1.88, "slope_cm-1_per_GPa": 6.2, "kinetic_energy_and_motion": "O 94%; stretches Nb–O"}, {"frequency_cm-1": 504, "symmetry": "Bu", "allowed_in": "infrared", "gruneisen_parameter": 1.81, "slope_cm-1_per_GPa": 6.0, "kinetic_energy_and_motion": "O 98%; stretches Nb–O"}, {"frequency_cm-1": 514, "symmetry": "Bu", "allowed_in": "infrared", "gruneisen_parameter": 1.66, "slope_cm-1_per_GPa": 5.7, "kinetic_energy_and_motion": "O 98%; stretches Nb–O"}, {"frequency_cm-1": 515, "symmetry": "Au", "allowed_in": "infrared", "gruneisen_parameter": 1.7, "slope_cm-1_per_GPa": 5.8, "kinetic_energy_and_motion": "O 88%; stretches Nb–O"}, {"frequency_cm-1": 547, "symmetry": "Ag", "allowed_in": "Raman", "gruneisen_parameter": 1.94, "slope_cm-1_per_GPa": 7.0, "kinetic_energy_and_motion": "O 100%; stretches Nb–O"}, {"frequency_cm-1": 550, "symmetry": "Bg", "allowed_in": "Raman", "gruneisen_parameter": 1.88, "slope_cm-1_per_GPa": 6.8, "kinetic_energy_and_motion": "O 100%; stretches Nb–O"}, {"frequency_cm-1": 556, "symmetry": "Ag", "allowed_in": "Raman", "gruneisen_parameter": 1.88, "slope_cm-1_per_GPa": 6.9, "kinetic_energy_and_motion": "O 100%; stretches Nb–O"}, {"frequency_cm-1": 699, "symmetry": "Bg", "allowed_in": "Raman", "gruneisen_parameter": 1.29, "slope_cm-1_per_GPa": 6.0, "kinetic_energy_and_motion": "O 99%; stretches Nb–O"}, {"frequency_cm-1": 773, "symmetry": "Bg", "allowed_in": "Raman", "gruneisen_parameter": 1.09, "slope_cm-1_per_GPa": 5.6, "kinetic_energy_and_motion": "O 100%; stretches Nb–O"}, {"frequency_cm-1": 788, "symmetry": "Ag", "allowed_in": "Raman", "gruneisen_parameter": 1.08, "slope_cm-1_per_GPa": 5.6, "kinetic_energy_and_motion": "O 100%; stretches Nb–O"}], "bulk_modulus_GPa": 151, "percent_change_of_axes_for_1_percent_of_volume": {"a": 0.32, "b": 0.33, "c": 0.33}}, "ground_state": {"method": "r²SCAN", "program": "our DFT code", "energy_above_hull_meV_per_atom": 0, "magnetic_order_without_4f_moments": "none"}, "notes_on_the_results": {"notes": ["A separate calculation of its harmonic spectrum, by frozen waves, found no imaginary mode at its own wavevectors."]}, "run_times": {"this_property": ["Our DFT code, r²SCAN relaxation in a fixed cell, 7 runs (20 atoms, 150 k-points): from 19 s (1 step) to 35 s (4 steps) on 16 vCPUs (AMD EPYC), summing to 3.5 min.", "Our DFT code, r²SCAN DFPT Γ-point phonons with their ground state, 3 runs (20 atoms, 36 k-points): 4.2 to 9.2 min each on 16 vCPUs, summing to 20 min.", "Together these used 6.4 vCPU-hours."]}}